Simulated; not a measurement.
{"step": "Ti(N(CH3)2)2Cl2* + AlH3* → Ti(N(CH3)2)2Cl* + AlH3Cl*", "face": "Al₃Ti(110)", "about": "Part of a network of reactions for the thermal atomic layer deposition of Al3Ti on itself. The slab was cut from the crystal at rev-vdW-DF2's lattice (a = 3.833, c = 8.610 Å), and is 8.1 Å thick, with its lowest 57% of atoms held and Al outermost. In rev-vdW-DF2 it had the lowest surface energy of 23 endings of 9 low-index faces that aren't polar, each in its smallest cell, at chemical potentials midway between those of the film's equilibria with its two neighbouring solids. In rev-vdW-DF2's tests of this slab with Cl, CO and an adatom, a finer k-mesh than the energies' moved an energy of adsorption by up to 0.03 eV (1.9%), a wider cell (where the site was the same) by 0.007 eV (0.5%), and more held layers by 0.07 eV (4.5%), where the percentages are of those energies' mean size.", "method": "Plane-wave PAW DFT in our DFT code. rev-vdW-DF2 made the structures and vibrations, from starts that learned potentials proposed, and r²SCAN+rVV10, optB88-vdW and RPBE are single points on those structures. optB88-vdW is close kin to rev-vdW-DF2, so their agreement shows little, and RPBE has no dispersion, so it binds large fragments too weakly. A star marks what is adsorbed. Each fragment is alone in its cell on a clean face, where a film that grows is crowded and rough. Energies are electronic, with no zero-point energy unless they say so. The slab is Al88Ti24, with its lowest 64 atoms held, in a cell of 1.87 nm² by 25 Å, with a dipole correction. Its k-mesh is 2×2 shifted for structures and 2×2 shifted for energies, which are extrapolated from a Gaussian smearing of 0.2 eV. Each energy had a search for lower electronic states. rev-vdW-DF2's also tested for a magnet, and the other methods have spin only where it found one. Wavenumbers are with the slab held still, so by the reduced mass the stretch of a bond to one of its atoms is too low, by up to about half where that atom is much the lighter. Reactants and products are each at their lowest found, and apart, from runs that aren't among those timed here. For a metal complex that any cycle doses, a whole silane, H2, O2, O3 and N2O, that is only among the forms in which it lands from the gas. Atoms count as bonded within 1.22 times the sum of their covalent radii plus 0.1 Å, and hollows of different stacking aren't told apart.", "search": "The learned potential PET-MAD began 18 scans and 40 guesses with the bonds half made, and refined the lowest, which it also tried at 24 other places. Another learned potential climbed from 32 copies of the lowest tops. DFT tried 3 of the lowest paths, and a lower one may exist. Moves between sites and conformers are taken to be faster than the step. One calculator jumped between all these structures, which is the likely cause of any warning on its trajectory's energy.", "known_errors": ["Against 15 barriers of small molecules on Ru, Rh, Ir and NiAl, derived from measurements (three are those of functionals that match molecular beams, one of them RPBE), the mean absolute error was 0.41 eV (46% of the mean size) in rev-vdW-DF2, 0.50 (55%) in r²SCAN+rVV10, 0.35 (39%) in optB88-vdW and 0.16 (18%) in RPBE. On average rev-vdW-DF2 put the 7 from the gas 0.56 eV (77%) too low, the 5 splittings on the surface 0.29 eV (31%) too low and the 3 recombinations 0.28 eV (22%) too high. In rev-vdW-DF2, 29 differences between them of over 0.2 eV (0.87 on average) were 58% off, and 86% had the right sign. So rev-vdW-DF2 missed our pass mark (0.2 eV and 25%, with differences under 50% off and 85% right in sign). RPBE met it. Trends between faces are barely tested. No measured case had a halogen, a precursor or a large ligand, or was on Mo or a silicide.", "In all 26 whole reactions that were checked against tabulated enthalpies (of metal halides, carbonyls and RuO₄), all four methods put the way from the gaseous precursor to the film too far uphill, by a mean 1.6 to 1.9 eV a molecule (47% to 57% of the mean size). Their spread doesn't show this error, and how it's shared among the steps is unknown.", "A random 162 steps were searched again on PET-MAD alone, about three times as hard and from another seed. In rev-vdW-DF2 its top was over 0.1 eV lower (about 14% of a typical barrier) in 24, and that much higher in 11. Only 10 of the lower ones were converged saddles that lead to the products, and those were at most 0.5 eV lower.", "As a test of the program alone, VASP made r²SCAN+rVV10 single points on the same structures for 1099 steps of smaller fragments without spin. Its barriers differed from our DFT code's by a mean 0.004 eV (0.6% of their mean size), and by at most 0.03."], "outcome": "The top is a saddle that was converged on DFT's forces, with a negative curvature along its mode. DFT relaxations from its two sides gave the structures before and after it. Those could stop at 0.05 eV/Å, so either may be a shelf and no true minimum.", "top_above_the_reactants_eV": {"rev-vdW-DF2": 0.71, "r²SCAN+rVV10": 0.72, "optB88-vdW": 0.76, "RPBE": 0.78, "range": "0.07 eV, 9% of their mean size (0.05 eV without RPBE)"}, "reaction_energy_eV": {"rev-vdW-DF2": 0.0, "r²SCAN+rVV10": -0.04, "optB88-vdW": 0.04, "RPBE": -0.24, "range": "0.28 eV, of values near zero (0.08 eV without RPBE)", "signs": "differ"}, "rates": {"about": "By transition-state theory, at kT/h over the highest in free energy of the top and the two sides, with no tunnelling, diffusion or count of equivalent paths. Where two fragments meet, a constant is per site, and is to be multiplied by both coverages. The adsorbate's atoms vibrate harmonically on a rigid slab, with imaginary modes and those under 50 cm⁻¹ raised to that, which understates the entropy of what is loosely bound.", "°C": [200, 300, 400], "forward": {"rev-vdW-DF2_zero_point_change_to_the_top_eV": -0.06, "rev-vdW-DF2_prefactor_over_the_top_at_300_°C_per_s": "1.1e+13", "log10_rate_constant_per_s": {"rev-vdW-DF2": [6.1, 7.3, 8.2], "r²SCAN+rVV10": [6.0, 7.3, 8.2], "optB88-vdW": [5.6, 6.9, 7.9], "RPBE": [5.4, 6.8, 7.7], "range": [0.7, 0.5, 0.5], "range_without_RPBE": [0.5, 0.4, 0.3]}}, "backward": {"rev-vdW-DF2_zero_point_change_to_the_top_eV": -0.01, "rev-vdW-DF2_prefactor_over_the_top_at_300_°C_per_s": "3.5e+11", "log10_rate_constant_per_s": {"rev-vdW-DF2": [4.0, 5.4, 6.3], "r²SCAN+rVV10": [3.6, 5.0, 6.0], "optB88-vdW": [3.9, 5.3, 6.2], "RPBE": [0.7, 2.6, 4.0], "range": [3.3, 2.8, 2.3], "range_without_RPBE": [0.4, 0.4, 0.3]}}}, "in_rev-vdW-DF2": {"apart": {"Ti(N(CH3)2)2Cl2*": "Ti to 4 Al and 1 Ti; N to 1 Al (×2); Cl to 1 Al (×2)", "AlH3*": "Al to 2 Al and 1 Ti; H to 1 Al (×2)", "AlH3Cl*": "Al to 2 Al and 1 Ti; H to 1 Al (×2); H to 1 Al and 1 Ti", "Ti(N(CH3)2)2Cl*": "Ti to 4 Al and 1 Ti; N to 1 Al (×2)"}, "along_the_path": {"before": {"eV_against_the_top_on_the_structures_mesh": -0.53, "parting_Ti1–Cl20_Å": 2.4, "forming_Cl20–Al22_Å": 3.76, "bonded": "Ti to 4 Al and 1 Ti; N to 1 Al (×2); Cl to 1 Al (×2); Al to 2 Al and 1 Ti; H to 1 Al; H to 1 Ti"}, "top": {"eV_against_the_top_on_the_structures_mesh": 0.0, "parting_Ti1–Cl20_Å": 3.4, "forming_Cl20–Al22_Å": 2.48, "bonded": "Ti to 4 Al and 1 Ti; N to 1 Al (×2); Cl to 1 Al (×2); Al to 3 Al and 1 Ti; H to 1 Al; H to 2 Al and 1 Ti"}, "after": {"eV_against_the_top_on_the_structures_mesh": -0.69, "parting_Ti1–Cl20_Å": 5.26, "forming_Cl20–Al22_Å": 2.15, "bonded": "Ti to 4 Al and 1 Ti; N to 1 Al (×2); Cl to 1 Al; Al to 2 Al and 1 Ti; H to 1 Al (×2); H to 1 Al and 1 Ti"}}, "at_the_top": {"bonds_to_the_slab_Å": {"Ti1–Ti(s)": [2.75], "Ti1–Al(s)": [2.88, 2.88, 2.9, 3.03], "N6–Al(s)": [2.01], "N15–Al(s)": [2.0], "Cl20–Al(s)": [2.49], "Cl21–Al(s)": [2.43], "Al22–Ti(s)": [2.71], "Al22–Al(s)": [2.77, 2.79, 3.13], "H23–Al(s)": [1.79], "H25–Ti(s)": [1.84], "H25–Al(s)": [1.96, 2.01]}, "own_bonds_Å": {"Ti1–N6": 2.17, "C2–N6": 1.48, "N6–C7": 1.48, "Ti1–N15": 2.22, "C11–N15": 1.49, "N15–C16": 1.48, "Ti1–Cl21": 2.4, "Cl20–Al22": 2.48, "Al22–H23": 1.82, "Al22–H24": 1.6, "Al22–H25": 2.01}, "bader_charge_e": -2.8, "bader_charges_e": {"Ti1": 1.23, "C2": 0.3, "N6": -1.35, "C7": 0.28, "C11": 0.29, "N15": -1.35, "C16": 0.29, "Cl20": -0.85, "Cl21": -0.74, "Al22": 1.54}, "work_function_eV": {"clean": 4.31, "with_it": 4.04}, "d_band_centre_of_the_bonded_atoms_when_clean_eV": 1.23, "moment_of_the_cell_μB": 0.24, "largest_move_of_a_slab_atom_Å": 0.2, "wavenumbers_cm-1": "89i 56 75 81 110 119 137 142 151 158 169 176 186 202 215 215 223 227 248 259 260 284 293 297 319 335 392 408 415 470 503 529 536 613 653 880 884 1005 1012 1059 1063 1066 1082 1083 1117 1119 1181 1191 1195 1374 1382 1385 1411 1414 1415 1421 1434 1435 1436 1443 1451 1452 1803 2860 2866 2900 2902 2926 2931 2948 2954 3021 3026 3030 3060", "structure_Å": "Ti1 0.00 0.00 1.52; C2 -2.61 -1.26 2.97; H3 -2.19 -1.18 3.99; H4 -3.71 -1.17 3.04; H5 -2.37 -2.25 2.57; N6 -2.08 -0.18 2.09; C7 -2.64 1.09 2.59; H8 -2.25 1.33 3.60; H9 -2.41 1.92 1.92; H10 -3.74 1.03 2.67; C11 2.50 1.65 2.92; H12 2.20 2.60 2.47; H13 3.60 1.66 3.03; H14 2.06 1.59 3.93; N15 2.09 0.49 2.09; C16 2.87 -0.66 2.60; H17 3.95 -0.40 2.62; H18 2.74 -1.56 1.99; H19 2.58 -0.90 3.64; Cl20 -0.17 3.28 2.38; Cl21 0.25 -2.23 2.37; Al22 0.50 5.48 1.43; H23 2.29 5.52 1.75; H24 -0.05 6.37 2.63; H25 1.25 4.20 0.07; Ti(s) -0.07 0.13 -1.22; Al(s) 2.36 0.92 0.16; Al(s) -2.49 -0.62 0.17; Al(s) 0.09 2.62 -0.01; Al(s) -0.33 -2.44 0.02; Ti(s) 0.44 5.16 -1.27; Al(s) 2.92 6.06 0.17; Al(s) -2.01 4.39 -0.10; Al(s) 0.77 7.79 -0.09; Al(s) 2.64 3.49 -1.19"}}, "notes": ["Whatever has over nine atoms other than H is in a wider cell than the rest. Each energy is taken against its own cell's clean slab."], "run_times": ["a search for a fragment's poses with the learned potential PET-MAD (133 atoms): 1,255 s on 16 vCPUs (AMD EPYC).", "a search for a step's saddles with the learned potential PET-MAD (137 atoms): 1,853 s on 16 vCPUs (Intel Xeon).", "rev-vdW-DF2 search for a saddle and its ends in our DFT code, with the learned potential PET-MAD choosing the steps, 2 runs (137 atoms): 1,750 to 1,876 s each on 16 vCPUs (AMD EPYC, Intel Xeon).", "rev-vdW-DF2 relaxation of a slab in our DFT code (112 atoms): 39 s on 16 vCPUs (AMD EPYC).", "rev-vdW-DF2 single point on a slab in our DFT code, with a search for lower electronic states, 3 runs (112 to 137 atoms): 31 to 1,995 s each on 16 vCPUs (AMD EPYC, Intel Xeon).", "r²SCAN+rVV10 single point on a slab in our DFT code, with a search for lower electronic states, 2 runs (112 to 137 atoms): 267 to 1,202 s each on 16 vCPUs (AMD EPYC, Intel Xeon).", "optB88-vdW single point on a slab in our DFT code, with a search for lower electronic states, 2 runs (112 to 137 atoms): 34 to 302 s each on 16 vCPUs (AMD EPYC).", "RPBE single point on a slab in our DFT code, with a search for lower electronic states, 2 runs (112 to 137 atoms): 22 to 276 s each on 16 vCPUs (AMD EPYC, Intel Xeon).", "searches for saddles and their ends with a learned potential, and not DFT (137 atoms): 23 s on one shared H100.", "rev-vdW-DF2 force constants of an adsorbate by finite differences in our DFT code, 5 runs (137 atoms): 888 to 1,098 s each on 16 vCPUs (AMD EPYC)."]}